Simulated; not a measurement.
{"formula": "Sr2AlNbO6", "space_group": "Fm-3m", "property": "point defect", "of": {"defect": "N on O's site"}, "method": {"name": "r²SCAN supercell at one k-point, searched from several starting structures in PBEsol, corrected for its size, and set against HSE06's band edges", "program": "VASP 6.6.1, with our DFT code for the band edges and the permittivity, and pydefect 0.10.1 for the correction", "known_error": "Twenty-four acceptors' levels were 0.26 eV from measured ones on average, and mostly too deep; formation energies were 0.5 eV off for Schottky and Frenkel pairs, nearly all in halides, and a like calculation of neutral oxygen vacancies was 0.8 eV off."}, "notes": ["Charges from +1 to −1 were calculated, in a supercell of 60 atoms whose images lie 9.5 Å apart. There, at one mean-value k-point, away from Γ, VASP relaxed ten defect structures with PBEsol, and then, with r²SCAN, the best at each charge that the defect held. A relaxation stops, often at its first step in the second functional, once it is predicted to gain under 4 meV more in the first or 8 meV in the second, and that gain is counted. One that runs out of steps may have up to 50 meV left. The size correction (after Kumagai and Oba) uses a static permittivity of 26.", "Each charge's spin was chosen at a k-point that splits degenerate levels, and in PBEsol unless another came close there, so a higher one may be the true one. Only the nearest neighbours are listed, so longer bonds may be left out. In such a compound of Nb, HSE06's gap may be too wide as well as too narrow, and the levels' depths err with it. The edges' error also passes into the formation energies of charged states, and of those with a shallow or localised carrier.", "The remaining notes are on the crystal's structure and ground state.", "In a wide-gap oxide of Ti, V, Nb, Ta, Mo or W, the gap in r²SCAN is typically 0 to 15% below the measured edge of absorption, by our tests."], "caution": "Some of these results are doubtful; see the notes after them.", "structure": {"cell": {"a": 7.788}, "sites": [["Sr", "8c", 0.25, 0.25, 0.25], ["Al", "4a", 0, 0, 0], ["Nb", "4b", 0.5, 0.5, 0.5], ["O", "24e", 0.2455, 0, 0]], "relaxed_in": "r²SCAN", "starting_structure": "a calculated one from the Materials Cloud three-dimensional crystals database, as copied in the data set Massive Atomic Diversity"}, "values": {"host_band_gap_eV": 4.51, "stable_charges": [1, 0, -1], "transition_levels": [{"charges": "+1/0", "above_valence_band_eV": 1.3, "below_conduction_band_eV": 3.22}, {"charges": "0/-1", "above_valence_band_eV": 1.59, "below_conduction_band_eV": 2.93}], "formation_energy_with_fermi_level_at_valence_band_top_eV": {"+1": 0.85, "0": 2.15, "-1": 3.73}, "formation_energy_with_fermi_level_in_mid_gap_eV": 1.48, "growth_for_these_energies": {"favours_the_defect": "most", "chemical_potentials_from_elements_at_0_K_eV": {"N": -1.03, "O": -4.27}, "in_equilibrium_with": ["N₂ gas at 1000 K and 1 bar", "solid NbN from the Materials Project", "solid Sr₁₀Al₆O₁₉ from the Materials Project", "solid Sr₂NbO₃N from OQMD"]}, "unpaired_electrons": {"+1": 2, "0": 1, "-1": 0}, "capture_of_a_carrier": {"charge_before": 0, "captures": "electron", "zero_phonon_line_eV": 2.93, "relaxation_energy_eV": 1.17, "mean_phonon_energy_meV": 64, "huang_rhys_factor": 18.3, "classical_barrier_to_nonradiative_capture_eV": 0.65, "emission_peak_if_radiative_eV": 1.75, "emission_width_at_300_K_eV": 0.7}}, "ground_state": {"method": "r²SCAN", "program": "our DFT code", "energy_above_hull_meV_per_atom": 0, "magnetic_order": "none"}, "notes_on_the_results": {"notes": ["Aligned by the mean electrostatic potential, HSE06's valence-band top lies 0.76 eV below r²SCAN's, and its conduction-band bottom 0.31 eV above r²SCAN's, whose gap is 3.44 eV with the supercell's settings. Unless it is said below, a deep level stays put while those edges move, so its depth changes by that edge's shift.", "At a charge of −1, it has 1 Nb at 1.85 Å, 1 Al at 1.92 Å and 4 Sr at 2.75 Å, where O had 1 Al at 1.91 Å, 1 Nb at 1.98 Å and 4 Sr at 2.75 Å. At a charge of 0, with one unpaired electron and 60% of the atoms' spin on one N, it has 1 Al at 1.93 Å, 1 Nb at 2.02 Å and 4 Sr at 2.76 to 2.80 Å, where O had 1 Al at 1.91 Å, 1 Nb at 1.98 Å and 4 Sr at 2.75 Å. At a charge of +1, with two unpaired electrons and 62% of the atoms' spin on one N, it has 1 Al at 1.93 Å, 1 Nb at 2.17 Å and 4 Sr at 2.83 Å, where O had 1 Al at 1.91 Å, 1 Nb at 1.98 Å and 4 Sr at 2.75 Å.", "At a charge of 0 the defect can capture an electron from the conduction-band bottom, which frees 2.93 eV. The atoms then move, by 2.2 amu^½ Å in mass-weighted distance, and give 1.17 eV to phonons, so the emission peaks at 1.75 eV. Of that relaxation, 0.40 eV is the correction for the cell's size, mostly for the ions' polarisation beyond it. The motion and its forces are only those within the cell. By the forces that set off that motion, the phonons' mean energy is 64 meV, and so the Huang–Rhys factor is 18. That makes the band 0.65 eV wide at half its height in the cold, and 0.70 eV at 300 K. The two states' parabolas cross 0.65 eV up, which is the classical barrier to capture without light. Any error in HSE06's gap passes into these energies. Stiff modes rule the phonons' mean energy, so the Huang–Rhys factor is a lower bound. The electron is taken from its band's edge, though by this method it first traps itself in this crystal, by 0.37 eV, which would lower the zero-phonon line by as much. In our tests in GaN, this method's emission peaks were 0.15 to 0.9 eV too low.", "N₂ and O₂ are taken as no richer than at 1000 K and 1 bar, and all else is at 0 K. With the Fermi level less than 0.78 eV below the conduction-band bottom its energy is below zero, so it would form until it had pushed the Fermi level back."]}, "run_times": {"this_property": ["Our DFT code, r²SCAN single point (10 atoms, 4×4×4 k-mesh): 4 s on 4 vCPUs (Intel Xeon 6975P-C).", "Our DFT code, HSE06 single point (10 atoms, 4×4×4 k-mesh): 8 s on 16 vCPUs (Intel Xeon).", "Our DFT code, r²SCAN single point with band energies (10 atoms, 6×6×6 k-mesh, bands at 4 k-points): 6 s on 4 vCPUs (Intel Xeon 6975P-C).", "Our DFT code, r²SCAN DFPT Γ-point phonons, permittivity and Born charges with their ground state (10 atoms, 4×4×4 k-mesh, further k-points of its own for the field's response): 24 s on 4 vCPUs (AMD EPYC).", "pydefect, finite-size charge corrections, 11 runs: 2 to 3 s each on 4 vCPUs (AMD EPYC), summing to 24 s.", "Its runs, timed or not, include those on the perfect crystal, and any on an element, but not those behind its hull of competing phases."]}}